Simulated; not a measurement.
{"guest": "H", "face": "Rh(111)", "about": "H on the face and between the atoms under it. That bears on whether it gathers at the face of a growing film of Rh, or is buried in it. The face was cut from the crystal with a = 3.81 Å. In r²SCAN+rVV10 a thinner clean slab has a lower magnetic state, which isn't used.", "coverage": "1 H atom in the cell, or 1.8 on each nm²", "method": "Plane-wave PAW DFT in VASP 6.6.1, with its usual datasets at 450 eV. rev-vdW-DF2 made the structures, from the proposals of the learned potential PET-MAD. RPBE, BEEF-vdW and r²SCAN+rVV10 are single points on those, with all lengths scaled to each one's own lattice. The face is an ideal one, in a small cell with no other defect, and energies are electronic unless they say otherwise. The slab is Rh54, 10.9 Å thick with its lowest 18 atoms held, in a cell of 0.56 nm² by 24.5 Å. Its k-mesh is 3×3 for structures and 4×4 shifted for energies, which are extrapolated from a Gaussian smearing of 0.2 eV, and have a dipole correction. The slab's runs have no spin, and each state was tested for a magnet from one start in rev-vdW-DF2. Against rev-vdW-DF2's, lengths are +1.2% in RPBE, +1.2% in BEEF-vdW, -0.3% in r²SCAN+rVV10. A depth is measured from the surface that a ball of radius 4 Å traces as it rolls over the film's nuclei. An atom is on the face where that is negative, shallow down to 2.15 Å, and deep from there to 4.3 Å.", "search": "PET-MAD relaxed 96 starts of the atom, on the face and under it, and found 9 minima that leave the other atoms on their sites. DFT relaxed the lowest few of each zone. A zone's state is the lowest that ended there. Any structure in which whole planes of the film had slid was set aside, even if lower, since these values are for the unfaulted film. PET-MAD then tried 10 bands between near minima, and 48 pushes of the atom. A top is the highest saddle that DFT converged on the lowest route that was found between two states, and was followed down on both sides. A route may begin at any site on the face whose depth is less than −0.8 Å, since moves along the face are taken to be easier. A lower state or route may exist, and a hop this near the face needn't have the bulk's barrier.", "known_errors": ["Our check against measurements, mostly quoted ones, had only lone atoms in pure metals, with no halogen and only two on a lattice site. It added the interstitials' zero-point energies. For the deepest H's energy against the enthalpy of solution in the bulk, in 14 cases (H), rev-vdW-DF2 was off by a mean 0.11 eV (24% of their mean size), and by 21% in the changes between them, which met our mark. The first figure is 42% in RPBE, 52% in BEEF-vdW and 23% in r²SCAN+rVV10. For the face's state against the deepest, beside the enthalpy of segregation, in 15 cases (C, S, Si and H), rev-vdW-DF2 was off by a mean 0.29 eV (23% of their mean size), and by 56% in the changes between them, which missed our mark. The first figure is 25% in RPBE, 25% in BEEF-vdW and 30% in r²SCAN+rVV10. Those on a lattice site were off by 0.70 eV (50%) and 0.75 eV (79%), against measurements that we had marked beforehand as weak.", "For the barriers against measured ones, most of which are of diffusion in the bulk and were set beside the inner hop's, in 15 cases (C, H, N and O), rev-vdW-DF2 was off by a mean 0.24 eV (18% of their mean size), and by 34% in the changes between them, which missed our mark. The first figure is 17% in RPBE, 19% in BEEF-vdW and 19% in r²SCAN+rVV10.", "In random samples, the differences between a case's states and tops moved by a mean 0.01 eV (1% of their mean size) and at most 0.10 eV, in 174 cases, with two more k-points each way in rev-vdW-DF2. Lone atoms' formation energies then moved by a mean 0.01 eV (1% of their mean size) and at most 0.14 eV, in 171 cases. The Bader charges' grid wasn't tested.", "Our DFT code, a second code with its own datasets, differed on the energies between states and tops by a mean 0.02 eV (1% of their mean size) and at most 0.14 eV, in 122 cases, and in r²SCAN+rVV10 by a mean 0.02 eV (1% of their mean size) and at most 0.15 eV, in 122 cases. It didn't repeat the formation energies.", "On lattice sites, a larger slab moved those differences in rev-vdW-DF2 by a mean 0.11 eV (13% of their mean size) and at most 0.53 eV, in 18 cases, and the formation energies by a mean 0.09 eV (5% of their mean size) and at most 0.59 eV, in 20 cases.", "Between the atoms, a larger slab moved those differences in rev-vdW-DF2 by a mean 0.08 eV (4% of their mean size) and at most 0.37 eV, in 9 cases, and the formation energies by a mean 0.05 eV (4% of their mean size) and at most 0.20 eV, in 9 cases.", "With three times the starts, on the same potential, 1 of 119 states and 1 of 15 tops were new or over 0.05 eV lower."], "states": {"on the face": {"formation_energy_eV": {"from": "½ H2, in the gas", "rev-vdW-DF2": -0.53, "RPBE": -0.38, "BEEF-vdW": -0.32, "r²SCAN+rVV10": -0.62, "range": "0.30 eV, 65% of their mean size", "signs": "agree"}, "in_rev-vdW-DF2": {"depth_Å": -1.29, "height_over_the_clean_face's_outermost_atoms_Å": 1.0, "nearest_neighbours_Å": {"Rh": [1.86, 1.86, 1.86]}, "bader_charge_e": -0.15, "largest_move_of_a_film_atom_Å": 0.04, "strain_energy_of_the_film_without_its_guests_on_the_structures_mesh_eV": 0.02, "wavenumbers_cm-1": "731 740 1074", "it_and_its_neighbours_Å": "H 0.00 0.00 1.00; Rh 1.37 0.79 0.02; Rh -1.37 0.79 0.02; Rh 0.00 -1.59 0.02"}}, "shallow": {"formation_energy_eV": {"from": "½ H2, in the gas", "rev-vdW-DF2": 0.23, "RPBE": 0.3, "BEEF-vdW": 0.37, "r²SCAN+rVV10": 0.16, "range": "0.21 eV, 79% of their mean size", "signs": "agree"}, "energy_over_that_on_the_face_eV": {"rev-vdW-DF2": 0.76, "RPBE": 0.68, "BEEF-vdW": 0.69, "r²SCAN+rVV10": 0.79, "range": "0.11 eV, 15% of their mean size", "signs": "agree"}, "in_rev-vdW-DF2": {"depth_Å": 0.42, "height_over_the_clean_face's_outermost_atoms_Å": -0.68, "nearest_neighbours_Å": {"Rh": [1.79, 1.79, 1.79, 2.16, 2.16, 2.16]}, "bader_charge_e": -0.08, "largest_move_of_a_film_atom_Å": 0.1, "strain_energy_of_the_film_without_its_guests_on_the_structures_mesh_eV": 0.15, "wavenumbers_cm-1": "614 948 951", "it_and_its_neighbours_Å": "H 0.00 0.00 -0.68; Rh 1.42 0.82 0.06; Rh 0.00 -1.64 0.06; Rh -1.42 0.82 0.06; Rh 1.36 -0.78 -2.16; Rh 0.00 1.57 -2.16; Rh -1.36 -0.78 -2.16"}}, "deep": {"formation_energy_eV": {"from": "½ H2, in the gas", "rev-vdW-DF2": 0.35, "RPBE": 0.42, "BEEF-vdW": 0.48, "r²SCAN+rVV10": 0.3, "range": "0.18 eV, 46% of their mean size", "signs": "agree"}, "energy_over_that_on_the_face_eV": {"rev-vdW-DF2": 0.88, "RPBE": 0.8, "BEEF-vdW": 0.8, "r²SCAN+rVV10": 0.92, "range": "0.12 eV, 14% of their mean size", "signs": "agree"}, "in_rev-vdW-DF2": {"depth_Å": 3.21, "height_over_the_clean_face's_outermost_atoms_Å": -3.31, "nearest_neighbours_Å": {"Rh": [1.9, 1.9, 1.9, 1.98, 1.98, 1.98]}, "bader_charge_e": -0.06, "largest_move_of_a_film_atom_Å": 0.05, "strain_energy_of_the_film_without_its_guests_on_the_structures_mesh_eV": 0.09, "wavenumbers_cm-1": "609 614 616", "it_and_its_neighbours_Å": "H 0.00 0.00 -3.31; Rh -1.37 -0.79 -4.35; Rh 0.00 1.59 -4.35; Rh 1.38 -0.79 -4.35; Rh -1.37 0.79 -2.11; Rh 0.00 -1.58 -2.11; Rh 1.37 0.79 -2.11"}}}, "barriers": {"rates": "By transition-state theory for one atom, at kT/h over the highest in free energy of the top and the two states, with no tunnelling or count of equivalent paths. Only that atom vibrates, harmonically and as in rev-vdW-DF2, with modes under 50 cm⁻¹ raised to that. At a top it has the two modes across its own motion.", "°C": [200, 300, 400], "from the face to the shallow state": {"route": "PET-MAD's route has 1 saddle. DFT tried the tops of 2 routes.", "inward": {"barrier_eV": {"rev-vdW-DF2": 0.79, "RPBE": 0.71, "BEEF-vdW": 0.72, "r²SCAN+rVV10": 0.81, "range": "0.10 eV, 13% of their mean size"}, "rev-vdW-DF2_zero_point_change_to_the_top_eV": 0.02, "rev-vdW-DF2_prefactor_at_300_°C_per_s": "8.4e+12", "log10_rate_constant_per_s": {"rev-vdW-DF2": [4.3, 5.8, 6.9], "RPBE": [5.2, 6.6, 7.5], "BEEF-vdW": [5.1, 6.5, 7.5], "r²SCAN+rVV10": [4.1, 5.7, 6.8], "range": [1.1, 0.9, 0.7]}}, "outward": {"barrier_eV": {"rev-vdW-DF2": 0.03, "RPBE": 0.02, "BEEF-vdW": 0.03, "r²SCAN+rVV10": 0.02, "range": "0.01 eV, of values near zero"}, "rev-vdW-DF2_zero_point_change_to_the_top_eV": 0.02, "rev-vdW-DF2_prefactor_at_300_°C_per_s": "8.2e+12", "log10_rate_constant_per_s": {"rev-vdW-DF2": [12.4, 12.5, 12.6], "RPBE": [12.4, 12.5, 12.6], "BEEF-vdW": [12.4, 12.5, 12.6], "r²SCAN+rVV10": [12.5, 12.6, 12.6], "range": [0.1, 0.1, 0.0]}}, "top_in_rev-vdW-DF2": {"depth_Å": 0.0, "height_over_the_clean_face's_outermost_atoms_Å": -0.3, "nearest_neighbours_Å": {"Rh": [1.72, 1.72, 1.72]}, "bader_charge_e": -0.11, "largest_move_of_a_film_atom_Å": 0.14, "strain_energy_of_the_film_without_its_guests_on_the_structures_mesh_eV": 0.24, "wavenumbers_cm-1": "1399 1402", "it_and_its_neighbours_Å": "H 0.00 0.00 -0.30; Rh -1.45 0.84 0.06; Rh 1.45 0.84 0.06; Rh 0.00 -1.68 0.06"}, "minima_on_its_two_sides_in_rev-vdW-DF2": {"outer": {"is": "on the face", "depth_Å": -1.28, "eV_against_the_top_on_the_structures_mesh": -0.76}, "inner": {"is": "shallow", "depth_Å": 0.39, "eV_against_the_top_on_the_structures_mesh": -0.02}}}, "from the shallow state to the deep state": {"route": "PET-MAD's route has 2 saddles, of which DFT tried the highest 2.", "inward": {"barrier_eV": {"rev-vdW-DF2": 0.59, "RPBE": 0.55, "BEEF-vdW": 0.54, "r²SCAN+rVV10": 0.61, "range": "0.07 eV, 12% of their mean size"}, "rev-vdW-DF2_zero_point_change_to_the_top_eV": 0.05, "rev-vdW-DF2_prefactor_at_300_°C_per_s": "8.0e+12", "log10_rate_constant_per_s": {"rev-vdW-DF2": [6.1, 7.3, 8.2], "RPBE": [6.5, 7.6, 8.4], "BEEF-vdW": [6.6, 7.8, 8.5], "r²SCAN+rVV10": [5.9, 7.1, 8.0], "range": [0.7, 0.7, 0.5]}}, "outward": {"barrier_eV": {"rev-vdW-DF2": 0.47, "RPBE": 0.43, "BEEF-vdW": 0.43, "r²SCAN+rVV10": 0.47, "range": "0.04 eV, 9% of their mean size"}, "rev-vdW-DF2_zero_point_change_to_the_top_eV": 0.09, "rev-vdW-DF2_prefactor_at_300_°C_per_s": "6.0e+12", "log10_rate_constant_per_s": {"rev-vdW-DF2": [6.8, 7.9, 8.6], "RPBE": [7.2, 8.2, 8.9], "BEEF-vdW": [7.3, 8.2, 8.9], "r²SCAN+rVV10": [6.8, 7.8, 8.6], "range": [0.5, 0.4, 0.3]}}, "top_in_rev-vdW-DF2": {"depth_Å": 1.84, "height_over_the_clean_face's_outermost_atoms_Å": -2.12, "nearest_neighbours_Å": {"Rh": [1.67, 1.67, 1.67]}, "bader_charge_e": -0.09, "largest_move_of_a_film_atom_Å": 0.11, "strain_energy_of_the_film_without_its_guests_on_the_structures_mesh_eV": 0.29, "wavenumbers_cm-1": "1641 1643", "it_and_its_neighbours_Å": "H 0.00 0.00 -2.12; Rh 0.00 1.67 -2.14; Rh 1.44 -0.83 -2.14; Rh -1.44 -0.83 -2.14"}, "minima_on_its_two_sides_in_rev-vdW-DF2": {"outer": {"is": "shallow", "depth_Å": 0.38, "eV_against_the_top_on_the_structures_mesh": -0.57}, "inner": {"is": "deep", "depth_Å": 2.43, "eV_against_the_top_on_the_structures_mesh": -0.18}}}}, "run_times": ["rev-vdW-DF2 single points on a crystal at several volumes in VASP (1 atoms): 361 s on 16 vCPUs (AMD EPYC).", "RPBE single points on a crystal at several volumes in VASP (1 atoms): 28 s on 16 vCPUs (Intel Xeon).", "BEEF-vdW single points on a crystal at several volumes in VASP (1 atoms): 242 s on 16 vCPUs (Intel Xeon).", "r²SCAN+rVV10 single points on a crystal at several volumes in VASP (1 atoms): 82 s on 16 vCPUs (AMD EPYC).", "a search with the learned potential PET-MAD, 6 runs (54 to 55 atoms): 5 to 571 s each on 16 vCPUs (AMD EPYC, Intel Xeon).", "rev-vdW-DF2 relaxation of a slab in VASP, with the learned potential PET-MAD choosing the steps, 9 runs (54 to 55 atoms): 876 to 1,849 s each on 16 vCPUs (AMD EPYC).", "rev-vdW-DF2 single point on a slab in VASP, with Bader's charges by critic2, 7 runs (54 to 55 atoms): 569 to 1,159 s each on 16 vCPUs (AMD EPYC, Intel Xeon).", "RPBE, BEEF-vdW and r²SCAN+rVV10 single points on a slab in VASP, 6 runs (54 to 55 atoms): 2,144 to 4,546 s each on 16 vCPUs (AMD EPYC, Intel Xeon).", "rev-vdW-DF2 test for spin in VASP (54 atoms): 7,492 s on 16 vCPUs (AMD EPYC).", "rev-vdW-DF2 test for spin, force constants of a guest, and single point without it in VASP, 5 runs (55 atoms): 6,374 to 10,857 s each on 16 vCPUs (AMD EPYC, Intel Xeon).", "rev-vdW-DF2 search for a saddle in VASP, with the learned potential PET-MAD choosing the steps, 4 runs (55 atoms): 1,538 to 2,389 s each on 16 vCPUs (AMD EPYC).", "rev-vdW-DF2 relaxations from a saddle's two sides in VASP, with the learned potential PET-MAD choosing the steps, 2 runs (55 atoms): 2,305 to 3,302 s each on 16 vCPUs (AMD EPYC).", "rev-vdW-DF2 relaxation of a molecule, and its single points in four functionals, in VASP (2 atoms): 132 s on 16 vCPUs (AMD EPYC)."]}